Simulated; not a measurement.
{"formula": "CrS2", "space_group": "P-3m1", "property": "plasma frequency and Fermi velocity", "method": {"name": "r²SCAN+rVV10", "program": "The DFT code and BoltzTraP2 26.3.1", "known_error": "In our tests on 28 metals, its plasma frequencies missed the measured ones by 13% in the median and were mostly too high, most of all in the magnets Fe and FeSn, at 1.7 and 2.6 times the measured."}, "notes": ["BoltzTraP2 interpolated the bands from 506 irreducible k-points. The sums over the Fermi surface are at 300 K, without spin–orbit coupling. The plasma frequency is Drude's, unscreened. All electrons are taken to have one mean free path λ, which isn't calculated. Correlations that make electrons heavier are left out.", "These are the figures of the magnetic order that is given, and can change much with that order.", "The remaining notes are on the crystal's structure and ground state.", "Without a U, r²SCAN+rVV10 can turn an insulating sulfide or selenide with moments into a metal, as r²SCAN did GaV₄S₈ in our tests, though most such metals had no gap in HSE06 either.", "r²SCAN+rVV10 can give a metal moments that are too large, or that the real one lacks, and can choose the wrong order."], "values": {"plasma_frequency_eV": 3.55, "rms_fermi_velocity_1e5_m_per_s": 4.0, "resistivity_times_mean_free_path_1e-16_ohm_m2": 16.1, "lowest_plasma_frequency_eV": 3.15, "highest_plasma_frequency_eV": 3.73, "resistivity_times_mean_free_path_along_best_axis_1e-16_ohm_m2": 14.6, "resistivity_times_mean_free_path_along_worst_axis_1e-16_ohm_m2": 20.3, "spin_polarisation_of_current_percent": 61}, "structure": {"cell": {"a": 3.35, "c": 5.318}, "sites": [["Cr", "1a", 0, 0, 0], ["S", "2d", "1/3", "2/3", 0.2515]], "relaxed_in": "r²SCAN+rVV10", "starting_structure": "a calculated one from the Materials Project"}, "ground_state": {"method": "r²SCAN+rVV10", "program": "dft", "energy_above_hull_meV_per_atom": 120, "magnetic_order": "ferromagnetic"}, "notes_on_the_results": {"notes": ["The plasma frequency is 3.73 eV in the ab plane and 3.15 along c, with a root mean square of 3.55.", "The resistivity times λ is 14.6 × 10⁻¹⁶ Ω m² in the ab plane and 20.3 along c, with a harmonic mean of 16.1.", "The mean plasma frequency is 3.19 eV for the majority spin and 1.57 eV for the minority spin, which add in squares. In these sums the two spins have 0.44 and 0.08 states per eV and atom, with root-mean-square velocities of 3.90 and 4.51 × 10⁵ m/s. With one relaxation time, the current's spin polarisation is 61%, in favour of the majority spin."]}, "run_times": {"this_property": ["r²SCAN+rVV10 single point with band energies, 3 runs (3 atoms, 6,400 k-points, spin-polarised): from 11 s (bands at 173 k-points) to 12 s (bands at 320 k-points) on 16 vCPUs (AMD EPYC), summing to 35 s.", "BoltzTraP2, band interpolation and Boltzmann transport, 2 runs (3 atoms, 6 bands): 6 s (173 irreducible k-points) and 7 s (506 irreducible k-points) on 4 vCPUs (Intel Xeon).", "Together these used 10 vCPU-minutes."]}}